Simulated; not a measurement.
{"formula": "RbGd2CuS4", "space_group": "Cmcm", "property": "surface energy and band edges", "of": {"face": "(1 3 0)", "termination": "half a plane of Cu, with Rb at 0.55 Å beneath it as cut"}, "method": {"name": "r²SCAN on a slab, with HSE06 for the band edges that are marked so", "program": "dft", "known_error": "Magnets with a gap are untested, and on ten faces of other crystals ionisation energies were on average 0.8 eV too low in r²SCAN and 0.4 eV off in HSE06, and up to 1.7 and 1.1 too low."}, "notes": ["The slab was started in the crystal's magnetic order, and no other was tried at the face.", "The moments are sizes, for each element's outermost atoms, however deep those lie. Each is within a sphere whose radius is about 0.4 of its atom's shortest bond, so a change in that bond at the face changes the value by that alone.", "The cut leaves half of one plane on each side, and a face that ends in a whole plane can have very different values.", "The slab's atoms weren't shaken in DFT, so any distortion that orders the orbitals at the face may have been missed. In our tests with a U on six faces whose ions have a choice of orbitals, shaking lowered two surface energies, by 12 and 23%.", "The slab is bare and stoichiometric. A learned potential (PET-OMat, with Tb for Gd) chose its cut and starting positions, from which r²SCAN relaxed it, with its middle held. A reconstruction may have been missed.", "The remaining notes are on the crystal's structure and ground state.", "The gap in r²SCAN is typically 20 to 30% too narrow, by our tests.", "r²SCAN can choose the wrong magnetic order, or give one to a crystal that really has none."], "structure": {"cell": {"a": 4.009, "b": 13.836, "c": 13.821}, "sites": [["Rb", "4c", 0, 0.1062, 0.25], ["Gd", "8f", 0, 0.3656, 0.0613], ["Cu", "4c", 0, 0.8339, 0.25], ["S", "4a", 0, 0, 0], ["S", "4c", 0, 0.423, 0.25], ["S", "8f", 0, 0.2601, 0.6103]], "relaxed_in": "r²SCAN", "starting_structure": "a measured one from the Crystallography Open Database", "slab": {"atoms": 96, "thickness_A": 18.2, "surface_cell": {"a": 9.17, "b": 13.82, "gamma": 90.0}}}, "values": {"surface_energy_J_per_m2": 0.47, "ionisation_energy_eV": 4.22, "electron_affinity_eV": 2.98, "ionisation_energy_hse06_eV": 4.79, "electron_affinity_hse06_eV": 2.83, "gap_at_face_eV": 1.24, "tensile_surface_stress_averaged_over_directions_N_per_m": 0.9, "outer_atoms_move_out_from_slab_middle_A": {"Cu": -0.56}, "moment_within_spheres_of_topmost_atoms_μB": {"Gd": 6.95}, "their_moment_within_spheres_in_the_crystal_μB": {"Gd": 6.95}}, "ground_state": {"method": "r²SCAN", "program": "dft", "energy_above_hull_meV_per_atom": 0, "magnetic_order": "antiferromagnetic"}, "notes_on_the_results": {"notes": ["The cut breaks 6.3 Gd–S (2.74 to 2.86 Å), 4.7 Rb–S (3.23 to 3.34 Å) and 1.6 Cu–S (2.35 Å) bonds per nm², besides 3.2 Gd–Cu (3.32 Å) contacts, for the two new faces together."]}, "run_times": {"this_property": ["The learned potential PET-OMat, first guess at the structure, which DFT may not use (16 atoms): 21 s on 4 vCPUs (Intel Xeon).", "The learned potential PET-OMat, screening and relaxations of candidate slabs, 3 runs (at most 96 atoms): from 36 s (1 face) to 5.1 min (14 faces) on 16 vCPUs, summing to 6.4 min.", "r²SCAN single point, 10 runs (spin-polarised, cell with vacuum): from 26 s (96 atoms, 1 k-point) to 3.2 min (144 atoms, 4 k-points) on 16 vCPUs (AMD EPYC), summing to 14 min.", "r²SCAN single point, 3 runs (16 atoms, spin-polarised): from 27 s (9 k-points, cell with vacuum) to 39 s (48 k-points) on 4 vCPUs (AMD EPYC), summing to 1.7 min.", "r²SCAN single point, 3 runs (spin-polarised): from 67 s (16 atoms, 30 k-points) to 12 min (32 atoms, 63 k-points) on 4 vCPUs, summing to 15 min.", "r²SCAN single point (64 atoms, 6 k-points, spin-polarised, cell with vacuum): 1.8 min on 16 vCPUs (AMD EPYC).", "r²SCAN relaxation in a fixed cell, 6 runs (spin-polarised, cell with vacuum): from 24 s (16 atoms, 16 k-points, 5 steps) to 5.4 min (64 atoms, 12 k-points, 5 steps) on 16 vCPUs (AMD EPYC), summing to 15 min.", "r²SCAN relaxation in a fixed cell (144 atoms, 4 k-points, spin-polarised, cell with vacuum, 7 steps): 7.8 min on 32 vCPUs (AMD EPYC).", "r²SCAN single point with band energies, 4 runs (spin-polarised, cell with vacuum): from 92 s (32 atoms, 15 k-points, bands at 32 k-points) to 13 min (144 atoms, 4 k-points, bands at 12 k-points) on 16 vCPUs (AMD EPYC), summing to 26 min.", "r²SCAN single point with band energies (16 atoms, 24 k-points, bands at 1 k-point, spin-polarised): 28 s on 4 vCPUs (AMD EPYC).", "HSE06 single point, 5 runs (spin-polarised): from 40 s (16 atoms, 24 k-points) to 3.8 min (32 atoms, 8 k-points, cell with vacuum) on 16 vCPUs (AMD EPYC), summing to 13 min.", "r²SCAN relaxation in a fixed cell (64 atoms, 4 k-points, spin-polarised, cell with vacuum, 5 steps): 2.0 min on 16 vCPUs (AMD EPYC).", "Together these used 26 vCPU-hours.", "These runs were for 4 cuts of its faces together."]}}